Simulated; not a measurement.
{"formula": "Sr3Ta6Si4O26", "space_group": "P-62m", "property": "point defect", "of": {"defect": "W on Ta's site"}, "method": {"name": "r²SCAN supercell at one k-point, searched from several starting structures in PBEsol, relaxed in VASP, given its energies by single points in our DFT code, corrected for its size, and set against HSE06's band edges", "program": "VASP 6.6.1 for the supercells' structures, with our DFT code for their energies, our DFT code for the band edges and the permittivity, and pydefect 0.10.1 for the correction", "known_error": "Twenty donors' levels were 0.15 eV from measured ones on average, but the seven deeper than 0.1 eV were 0.4 off and the worst 1.4; formation energies were 0.5 eV off for Schottky and Frenkel pairs, nearly all in halides, and a like calculation of neutral oxygen vacancies was 0.8 eV off. All those tests but the oxygen vacancies' had VASP's energies for the supercells, and not our DFT code's. The cells weren't relaxed again in our DFT code, which would usually change the energies only slightly."}, "notes": ["Charges from +1 to −1 were calculated, in a supercell of 117 atoms whose images lie 11.7 Å apart. There, at one mean-value k-point, away from Γ, VASP relaxed eleven defect structures with PBEsol, and then, with r²SCAN, the best at each charge that the defect held. A relaxation stops, often at its first step in the second functional, once it is predicted to gain under 4 meV more in the first or 8 meV in the second, and that gain is counted. One that runs out of steps may have up to 50 meV left. The size correction (after Kumagai and Oba) uses a static permittivity of 30 to 71 by axis.", "Where W has a partly filled d or f shell, its levels are less sure, since r²SCAN misplaces such a shell.", "Only the nearest neighbours are listed, so longer bonds may be left out. In such a compound of Ta, HSE06's gap may be too wide as well as too narrow, and the levels' depths err with it. The edges' error also passes into the formation energies of charged states, and of those with a shallow or localised carrier.", "Spin–orbit coupling is left out, though it is strong in the 5d shell of W, so any level or spin that involves that shell is less sure.", "The remaining notes are on the crystal's structure and ground state.", "In a wide-gap oxide of Ti, V, Nb, Ta, Mo or W, the gap in r²SCAN is typically 0 to 15% below the measured edge of absorption, by our tests."], "caution": "Some of these results are doubtful; see the notes after them.", "structure": {"cell": {"a": 8.932, "c": 7.633}, "sites": [["Sr", "3f", 0.3993, 0, 0], ["Ta", "6i", 0.7616, 0, 0.255], ["Si", "4h", "1/3", "2/3", 0.2891], ["O", "2d", "1/3", "2/3", 0.5], ["O", "3f", 0.7848, 0, 0], ["O", "3g", 0.713, 0, 0.5], ["O", "6i", 0.187, 0, 0.2713], ["O", "12l", 0.1774, 0.6868, 0.2061]], "relaxed_in": "r²SCAN", "starting_structure": "a measured one from the Crystallography Open Database"}, "values": {"host_band_gap_eV": 4.71, "stable_charges": [1, 0], "further_charges_may_be_stable": true, "transition_levels": [{"charges": "+1/0", "above_valence_band_eV": null, "below_conduction_band_eV": null}], "formation_energy_with_fermi_level_at_valence_band_top_eV": {"+1": -3.3, "0": null, "-1": 4.95}, "formation_energy_with_fermi_level_in_mid_gap_eV": -0.94, "growth_for_these_energies": {"favours_the_defect": "most", "chemical_potentials_from_elements_at_0_K_eV": {"W": 0.0, "Ta": -2.98}, "in_equilibrium_with": ["elemental W", "solid SrTa₂O₆ from the Materials Project", "solid SrTa₄O₁₁ from the Materials Project", "solid SrWO₄ from the Materials Project"]}, "unpaired_electrons": {"+1": 0, "0": 1}}, "ground_state": {"method": "r²SCAN", "program": "our DFT code", "energy_above_hull_meV_per_atom": 5, "magnetic_order": "none"}, "notes_on_the_results": {"notes": ["Aligned by the mean electrostatic potential, HSE06's valence-band top lies 0.74 eV below r²SCAN's, and its conduction-band bottom 0.26 eV above r²SCAN's, whose gap is 3.70 eV with the supercell's settings. These values leave out spin–orbit coupling, which narrows the ground state's gap by 0.04 eV. Unless it is said below, a deep level stays put while those edges move, so its depth changes by that edge's shift.", "The formation energies and levels are from single points in our DFT code with r²SCAN, at the same k-point, on the structures that VASP relaxed: the perfect cell's and the defect's at charges of +1, 0 and −1, and also as the trapped electron distorts it. The elements' energies are our DFT code's too, as the chemical potentials are. The structures, the spins, the orbitals that decide which states count and the relaxation that follows a capture are VASP's. So are r²SCAN's own gap and band edges above.", "It isn't known whether the defect can turn negative.", "At a charge of +1, it has 6 O at 1.86 to 2.01 Å, where Ta had 6 O at 1.92 to 2.04 Å. At a charge of 0 the defect has the localised electron. 74% of its orbital is on one W. The W's 6 bonds to O, of 1.86 to 2.01 Å, change by between −0.02 and +0.10 Å.", "These energies put the crystal 5 meV per atom above its competing phases of other formulas, which is within the functional's error, so it is taken as level with them, which narrows the chemical potentials' range or fixes them.", "The following capture's numbers are only for information, and aren't settled, since the energy of one of its two charges isn't. At a charge of 0 the defect can capture a hole from the valence-band top, which frees 3.40 eV. The atoms then move, by 2.7 amu^½ Å in mass-weighted distance, and give 1.04 eV to phonons, so the emission peaks at 2.35 eV. Of that relaxation, 0.39 eV is the correction for the cell's size, mostly for the ions' polarisation beyond it. The motion and its forces are only those within the cell. By the forces that set off that motion, the phonons' mean energy is 91 meV, and so the Huang–Rhys factor is 11. That makes the band 0.73 eV wide at half its height in the cold, and 0.75 eV at 300 K. The two states' parabolas cross 1.3 eV up, which is the classical barrier to capture without light. Any error in HSE06's gap passes into these energies.", "At a charge of 0 the electron settles deeply on W, whose empty d levels r²SCAN may put far too low, so that charge's energy and levels aren't settled.", "These numbers aren't settled, and are only for information. With the Fermi level at the valence-band top, the formation energy came out at 0.10 eV at a charge of 0. A localised carrier's energy is from an orbital of the distorted cell without it, and moves with its band edge from r²SCAN to HSE06. Counted from the valence-band top, the runs put the level (+1/0) at 3.40 eV.", "O₂ is taken as no richer than at 1000 K and 1 bar, and all else is at 0 K. With the Fermi level less than 3.30 eV above the valence-band top its energy is below zero, so it would form until it had pushed the Fermi level back."]}, "run_times": {"this_property": ["Our DFT code, HSE06 single point (39 atoms, 3×3×3 k-mesh): 2.5 min on 16 vCPUs (AMD EPYC).", "Our DFT code, r²SCAN single point with band energies (39 atoms, 4×4×4 k-mesh, bands at 4 k-points): 16 s on 16 vCPUs (AMD EPYC).", "Our DFT code, r²SCAN DFPT Γ-point phonons, permittivity and Born charges with their ground state (39 atoms, 3×3×3 k-mesh, further k-points of its own for the field's response): 2.7 min on 16 vCPUs (AMD EPYC).", "pydefect, finite-size charge corrections, 20 runs: 3 to 7 s each on 4 vCPUs, summing to 74 s.", "Our DFT code, r²SCAN single point, 5 runs (117 atoms, 1 k-point): from 55 s (charged cell) to 2.6 min (spin-polarised, charged cell) on 4 vCPUs (Intel Xeon), summing to 10 min.", "Our DFT code, r²SCAN single point with band energies (39 atoms, 4×4×4 k-mesh, bands at 13 k-points): 69 s on 4 vCPUs (Intel Xeon).", "Its runs, timed or not, include those on the perfect crystal, and any on an element, but not those behind its hull of competing phases."]}}